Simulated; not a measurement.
{"formula": "Ba4Pt2Br", "space_group": "R-3m", "property": "plasma frequency and Fermi velocity", "method": {"name": "r²SCAN+rVV10", "program": "The DFT code and BoltzTraP2 26.3.1", "known_error": "In our tests on 28 metals, its plasma frequencies missed the measured ones by 13% in the median and were mostly too high, most of all in the magnets Fe and FeSn, at 1.7 and 2.6 times the measured."}, "notes": ["BoltzTraP2 interpolated the bands from 198 irreducible k-points. The sums over the Fermi surface are at 300 K, without spin–orbit coupling. The plasma frequency is Drude's, unscreened. All electrons are taken to have one mean free path λ, which isn't calculated. Correlations that make electrons heavier are left out."], "values": {"plasma_frequency_eV": 2.37, "rms_fermi_velocity_1e5_m_per_s": 4.3, "resistivity_times_mean_free_path_1e-16_ohm_m2": 38.7, "lowest_plasma_frequency_eV": 1.1, "highest_plasma_frequency_eV": 2.79, "resistivity_times_mean_free_path_along_best_axis_1e-16_ohm_m2": 28.5, "resistivity_times_mean_free_path_along_worst_axis_1e-16_ohm_m2": 135}, "structure": {"cell": {"a": 4.516, "c": 46.352}, "sites": [["Ba", "6c", 0, 0, 0.1232], ["Ba", "6c", 0, 0, 0.2837], ["Pt", "6c", 0, 0, 0.4198], ["Br", "3a", 0, 0, 0]], "relaxed_in": "r²SCAN+rVV10", "starting_structure": "a calculated one from the Alexandria database"}, "ground_state": {"method": "r²SCAN+rVV10", "program": "dft", "energy_above_hull_meV_per_atom": 0, "magnetic_order": "none"}, "notes_on_the_results": {"notes": ["The plasma frequency is 2.79 eV in the ab plane and 1.10 along c, with a root mean square of 2.37. On their own k-mesh, these sums have 0.45 states per eV and atom at the Fermi level.", "The resistivity times λ is 28.5 × 10⁻¹⁶ Ω m² in the ab plane and 135 along c, with a harmonic mean of 38.7."]}, "run_times": {"this_property": ["r²SCAN+rVV10 single point with band energies (7 atoms, 196 k-points, bands at 33 k-points): 16 s on 4 vCPUs (Intel Xeon).", "r²SCAN+rVV10 single point with band energies, 4 runs (7 atoms, 196 k-points): from 7 s (bands at 198 k-points) to 27 s (bands at 320 k-points) on 16 vCPUs, summing to 58 s.", "BoltzTraP2, band interpolation and Boltzmann transport, 3 runs (7 atoms, 3 bands): from 3 s (33 irreducible k-points) to 3 s (198 irreducible k-points) on 4 vCPUs (AMD EPYC), summing to 9 s.", "Together these used 17 vCPU-minutes."]}}